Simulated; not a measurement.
{"title": "Surface group's replacement, on hydroxylated wurtzite ZnO(0001), with 5.6 bridging OH per nm²: EtSH replaces a surface OH with SEt, releasing H₂O", "sort": "surface group's replacement", "process": "Steps of this sort occur in a surface's treatment before or during atomic layer deposition. These molecules and this surface are one of many combinations that were calculated for comparison, and need not be a working process.", "equation": "OH* + EtSH → SEt* + H₂O", "notation": "A star marks what is bound to the surface.", "surface": "hydroxylated wurtzite ZnO(0001), with 5.6 bridging OH per nm²", "molecules": ["EtSH, ethanethiol", "H₂O, water"], "series": [{"series": "on several surfaces: EtSH replaces a surface OH with SEt, releasing H₂O", "what_changes": "the surface", "here": "hydroxylated wurtzite ZnO(0001), with 5.6 bridging OH per nm²"}, {"series": "on hydroxylated wurtzite ZnO(0001), with 5.6 bridging OH per nm²: HY replaces a surface OH with Y, releasing H₂O", "what_changes": "the molecule HY", "here": "EtSH"}], "method": {"slab": "The slab was cut from the bulk crystal, with 4 bilayers, of which the lowest 2 are held. It has one OH for every two top Zn, at places that were sought with the learned potential PET-MAD and ranked in r²SCAN+rVV10. Its back has H on half of the O, which fills its bands. The cell has r²SCAN+rVV10's own lattice constants. The slab is undoped, so the field of the crystal's spontaneous polarisation isn't screened by carriers. For this record DFT relaxed all but the 54 held atoms of the slab's 114 (Zn₄₈H₁₂O₅₄), in a periodic cell of 11.17 by 11.17 Å at 120° (1.08 nm²) that is 30 Å high.", "dft": "Plane-wave PAW DFT in our DFT code, with a cutoff of 540 eV (around which the plane waves fade out), the Γ point alone, Gaussian smearing of 0.01 eV and a dipole correction. Each gas is one molecule in a box, at the same cutoff. Structures were converged on r²SCAN+rVV10's own forces, to 0.03 eV/Å unless a doubt says otherwise, by our optimiser, in which a learned potential only chooses the next point. Each energy is then a single point with a search for lower electronic states, magnetic ones included. The values in HSE06-D3(BJ), rev-vdW-DF2, RPBE and ωB97M-V are such single points on r²SCAN+rVV10's structures, and not those methods' own minima or saddles. RPBE has no dispersion term, so can put a state that dispersion binds, as it does a large adsorbed molecule, far too high.", "search": "Paths were searched with the potential PET-MAD (PET-MAD-S 1.6, learned from r²SCAN without spin), with D3(BJ) added. From 6 choices of reacting atoms it relaxed 211 poses with the bonds half made, tried to climb from 32 of them to saddles, and drove the bonds from 20 other starts, and found 16 paths, repeats included. The choices were of these sorts: in place of an OH bonded to three Zn, with the molecule's hydrogen going straight to the OH; in place of an OH bonded to three Zn, with the molecule's proton passed on by an OH bonded to three Zn. A second learned potential made 185 further searches for saddles and relaxed 200 poses of the adsorbed gas. 4 of the lowest paths were then tried in DFT. The record gives one that runs downhill from the gas if there is one, and otherwise the lowest, preferring those without side reactions. Each saddle has a negative curvature in DFT, and was followed down on both sides. A lower path, or another reaction altogether, may exist. Any barrier between the gas and the path's start wasn't searched for in DFT.", "zero_point_terms": "They are harmonic, from the vibrations of 19 atoms at and around the reacting bonds, with all the others held. Each is for r²SCAN+rVV10's own states, and needn't suit a method whose value is between others. None is given for a value whose free molecule isn't wholly among those atoms.", "warnings": "The optimiser's points go through the program's interface for dynamics, which can warn of a trajectory's energy whenever the search jumps to an unrelated structure. A real change of electronic state at a given structure shows against its single point, and is then listed as a doubt."}, "known_errors": ["This sort of step hasn't been checked against measurements. Where 17 of our saddles' energies from the gas were set against experiments, mostly for small molecules on silicon and metals, r²SCAN+rVV10 was off by 0.38 eV on average (70% of their mean size), and too low in 16. On the same structures the error was 0.30 eV (55%) in rev-vdW-DF2, 0.28 eV (51%) in RPBE.", "In 97 random steps of this kind, searched with one potential, a second search with twice the tries found a path more than 0.1 eV lower, or one with no barrier, in 16, where barriers averaged 0.9 eV. Three slower ones hadn't ended, and neither search can find a mechanism that wasn't among its routes.", "On our structures, mostly of non-metals, VASP's single points repeated 133 of r²SCAN+rVV10's barriers to 0.008 eV on average (1% of their mean size), and 159 reaction energies to 0.012 eV (1%). A finer k-mesh moved such values by under 0.01 eV on average (under 1%), and by 0.17 eV at most.", "Energies are electronic ones, extrapolated to no smearing, with no zero-point, thermal or entropy terms and no spin–orbit coupling. They hold for this slab and coverage, and the slab's size wasn't varied for this case."], "doubts": ["Some of these results are doubtful; see the notes after them."], "reacting_bonds": {"site_and_mechanism": "in place of an OH bonded to three Zn, with the molecule's proton passed on by an OH bonded to three Zn", "bonds_to_form": ["Zn102–S117", "H123–O103", "H109–O106"], "bonds_to_break": ["S117–H123", "O103–H109"], "bonds_free_to_break_or_stay": ["Zn92–O106", "Zn94–O106", "Zn102–O106"]}, "outcome": "One saddle was found on the path. The path's largest rise is from the path's start to the products apart.", "values": [{"quantity": "barrier, for a later part of the step"}, {"quantity": "saddle's energy from the gas, for a later part of the step"}, {"quantity": "reverse barrier, for a part of the step"}, {"quantity": "largest rise"}, {"quantity": "adsorption energy", "definition": "The energy of the adsorbed complex less that of the reactants apart. It's negative where the gas binds. The value includes a change of the surface's own, in which Zn98–O104 parted. Only places near the reacting sites were searched.", "eV": {"r²SCAN+rVV10": -0.7, "HSE06-D3(BJ)": -0.71, "rev-vdW-DF2": -0.57, "RPBE": 0.27, "ωB97M-V": -0.63}, "agreement": "The slab's 4 methods with dispersion agree on the sign, and span 0.14 eV, or 20% of r²SCAN+rVV10's value. RPBE, without dispersion, has the opposite sign to r²SCAN+rVV10."}, {"quantity": "reaction energy"}, {"quantity": "reaction energy before anything leaves"}, {"quantity": "desorption energy of what leaves"}], "notes": ["A separate search over sites and conformers found no product of this equation alone that lies more than 0.05 eV below this path's.", "In the potential, 5 of the 16 paths that were found reached the product with no saddle.", "No rate is given, since the barrier or the vibrations that were calculated don't support one."], "states": {"about": "All of these are r²SCAN+rVV10's, unless a key names another method. An atom's number is its place in the cell, and a bonded neighbour is any atom within about 1.3 times the sum of the covalent radii, which at a saddle can be a mere contact. Energies count from the surface before the step, with any arriving gas far away. An imaginary wavenumber is from DFT's curvature along a direction that the optimiser's model gave, so its size is a lower limit. Stiff vibrations are the harmonic ones above 1300 cm⁻¹, of the atoms around the reacting bonds alone. A slab's gap and edges are those of the whole thin slab at its k-points, surface states and underside included, so they aren't the material's own. Where a molecule has no bound empty level, its LUMO is a state of its box. The dipole is the whole cell's, and is positive where its positive end is on top.", "in_order": [{"state": "the surface before the step", "is": "a minimum", "lengths_Å": {"H109–O106": 3.36, "O103–H109": 0.96, "Zn92–O106": 2.2, "Zn94–O106": 2.21, "Zn102–O106": 2.09}, "stiff_vibrations_per_cm": [3829, 3829], "bonded_neighbours_Å": {"Zn92": "O85 1.98, O83 2.05, O80 2.06, O106 2.20, O103 2.20", "Zn94": "O90 1.98, O80 2.05, O82 2.05, O105 2.20, O106 2.21", "Zn102": "O85 1.94, O90 1.94, O84 1.95, O106 2.09", "O103": "H109 0.96, Zn97 2.09, Zn92 2.20, Zn95 2.20", "O106": "H112 0.96, Zn102 2.09, Zn92 2.20, Zn94 2.21", "H109": "O103 0.96"}, "bader_charges_e": {"Zn92": 1.34, "Zn94": 1.34, "Zn102": 1.29, "O103": -1.25, "O106": -1.25, "H109": 0.54}, "gap_eV": {"r²SCAN+rVV10": 1.57, "HSE06-D3(BJ)": 2.86}, "band_edges_from_the_vacuum_eV": {"r²SCAN+rVV10": {"highest_filled": -4.23, "lowest_empty": -2.67}, "HSE06-D3(BJ)": {"highest_filled": -4.99, "lowest_empty": -2.13}}, "dipole_e_Å": 0.35}, {"state": "the arriving gas", "is": "a molecule of C₂H₆S", "lengths_Å": {"S117–H123": 1.34}, "stiff_vibrations_per_cm": [2680], "bonded_neighbours_Å": {"S117": "H123 1.34, C116 1.82", "H123": "S117 1.34"}, "bader_charges_e": {"S117": 0.0, "H123": -0.06}, "homo_lumo_gap_eV": {"r²SCAN+rVV10": 5.41, "HSE06-D3(BJ)": 5.79}}, {"state": "the adsorbed complex", "is": "a minimum off the path, the lowest that was found with the gas whole, which may lie at another site", "energy_eV": -0.7, "lengths_Å": {"S117–H123": 1.36, "S117–Zn98": 2.45, "H119–Zn101": 2.71}, "stiff_vibrations_per_cm": [2466, 3774, 3816], "bonded_neighbours_Å": {"Zn98": "O86 1.93, O89 1.94, O80 1.97, S117 2.45", "Zn101": "O87 1.96, O89 1.97, O83 1.98, O108 2.04", "S117": "H123 1.36, C116 1.83, Zn98 2.45", "H119": "C115 1.09", "H123": "S117 1.36"}, "bader_charges_e": {"Zn98": 1.25, "Zn101": 1.29, "S117": -0.09, "H119": 0.01, "H123": 0.06, "sum over the atoms from the gas": 0.08}, "gap_eV": {"r²SCAN+rVV10": 1.64, "HSE06-D3(BJ)": 2.94}, "dipole_e_Å": 0.21, "other_bonds_since_the_reactants": "Zn98–S117 formed, and Zn96–O108 and Zn98–O104 parted"}, {"state": "the path's start", "is": "a minimum", "energy_eV": -1.86, "lengths_Å": {"Zn102–S117": 2.48, "H123–O103": 0.97, "H109–O106": 1.62, "S117–H123": 2.3, "O103–H109": 1.01, "Zn92–O106": 3.45, "Zn94–O106": 2.08, "Zn102–O106": 4.7}, "stiff_vibrations_per_cm": [1632, 2858, 3547, 3821], "bonded_neighbours_Å": {"Zn92": "O80 1.93, O85 1.94, O83 1.97, O103 2.08", "Zn94": "O82 2.01, O80 2.05, O90 2.06, O106 2.08, O105 2.24", "Zn102": "O84 1.94, O90 1.95, O85 1.98, S117 2.48", "O103": "H123 0.97, H109 1.01, Zn92 2.08", "O106": "H112 0.96, Zn94 2.08, Zn98 2.17", "H109": "O103 1.01", "S117": "C116 1.83, Zn97 2.41, Zn102 2.48", "H123": "O103 0.97"}, "bader_charges_e": {"Zn92": 1.3, "Zn94": 1.34, "Zn102": 1.22, "O103": -1.26, "O106": -1.25, "H109": 0.64, "S117": -0.57, "H123": 0.59, "sum over the atoms from the gas": 0.04}, "gap_eV": {"r²SCAN+rVV10": 1.64, "HSE06-D3(BJ)": 2.94}, "dipole_e_Å": 0.14, "other_bonds_since_the_reactants": "Zn97–S117 and Zn98–O106 formed, and Zn95–O103 and Zn97–O103 parted"}, {"state": "the saddle", "is": "a saddle", "energy_eV": -1.76, "lengths_Å": {"Zn102–S117": 2.46, "H123–O103": 0.97, "H109–O106": 1.18, "S117–H123": 2.46, "O103–H109": 1.25, "Zn92–O106": 3.38, "Zn94–O106": 1.98, "Zn102–O106": 4.1}, "angles_deg": {"H123–S117–Zn102": 99, "O106–Zn102–S117": 79, "S117–H123–O103": 134, "H109–O103–H123": 107, "O103–H109–O106": 171, "Zn92–O106–H109": 39, "Zn94–O106–H109": 107, "Zn102–O106–H109": 70}, "imaginary_wavenumber_per_cm": 136, "stiff_vibrations_per_cm": [1719, 3721, 3823], "bonded_neighbours_Å": {"Zn92": "O85 1.96, O103 1.97, O80 1.98, O83 2.00", "Zn94": "O106 1.98, O82 1.99, O90 1.99, O80 2.02", "Zn102": "O84 1.96, O90 1.97, O85 1.98, S117 2.46", "O103": "H123 0.97, H109 1.25, Zn92 1.97", "O106": "H112 0.96, H109 1.18, Zn94 1.98", "H109": "O106 1.18, O103 1.25", "S117": "C116 1.83, Zn97 2.40, Zn102 2.46", "H123": "O103 0.97"}, "bader_charges_e": {"Zn92": 1.3, "Zn94": 1.33, "Zn102": 1.22, "O103": -1.25, "O106": -1.24, "H109": 0.64, "S117": -0.55, "H123": 0.57}, "gap_eV": {"r²SCAN+rVV10": 1.67, "HSE06-D3(BJ)": 2.87}, "dipole_e_Å": -0.04, "other_bonds_since_the_reactants": "Zn97–S117 formed, and Zn95–O103 and Zn97–O103 parted"}, {"state": "the path's end", "is": "a minimum", "energy_eV": -1.76, "lengths_Å": {"Zn102–S117": 2.45, "H123–O103": 0.96, "H109–O106": 1.08, "S117–H123": 2.55, "O103–H109": 1.4, "Zn92–O106": 3.41, "Zn94–O106": 2.0, "Zn102–O106": 4.04}, "stiff_vibrations_per_cm": [1587, 1861, 3768, 3790], "bonded_neighbours_Å": {"Zn92": "O103 1.94, O85 1.96, O80 2.00, O83 2.01", "Zn94": "O82 1.98, O90 1.98, O80 1.99, O106 2.00", "Zn102": "O84 1.96, O90 1.97, O85 1.98, S117 2.45", "O103": "H123 0.96, Zn92 1.94", "O106": "H112 0.96, H109 1.08, Zn94 2.00", "H109": "O106 1.08", "S117": "C116 1.83, Zn97 2.40, Zn102 2.45", "H123": "O103 0.96"}, "bader_charges_e": {"Zn92": 1.3, "Zn94": 1.32, "Zn102": 1.22, "O103": -1.25, "O106": -1.25, "H109": 0.65, "S117": -0.54, "H123": 0.56}, "gap_eV": {"r²SCAN+rVV10": 1.67, "HSE06-D3(BJ)": 2.82}, "dipole_e_Å": -0.08, "other_bonds_since_the_reactants": "Zn97–S117 formed, and Zn94–O105, Zn95–O103 and Zn97–O103 parted"}, {"state": "the surface after the step", "is": "a minimum", "lengths_Å": {"Zn102–S117": 2.44, "H123–O103": 0.96, "S117–H123": 4.16}, "stiff_vibrations_per_cm": [3834], "bonded_neighbours_Å": {"Zn92": "O85 1.95, O80 2.01, O83 2.01, O103 2.03", "Zn94": "O80 1.95, O90 1.98, O82 1.98, O105 2.09", "Zn102": "O84 1.95, O90 1.95, O85 2.00, S117 2.44", "O103": "H123 0.96, Zn92 2.03, Zn98 2.23, Zn101 2.23", "S117": "C116 1.83, Zn97 2.40, Zn102 2.44", "H123": "O103 0.96"}, "bader_charges_e": {"Zn92": 1.3, "Zn94": 1.3, "Zn102": 1.21, "O103": -1.25, "S117": -0.55, "H123": 0.55}, "gap_eV": {"r²SCAN+rVV10": 1.64, "HSE06-D3(BJ)": 2.88}, "band_edges_from_the_vacuum_eV": {"r²SCAN+rVV10": {"highest_filled": -4.58, "lowest_empty": -2.93}, "HSE06-D3(BJ)": {"highest_filled": -5.33, "lowest_empty": -2.46}}, "dipole_e_Å": 0.16, "other_bonds_since_the_reactants": "Zn97–S117, Zn98–O103 and Zn101–O103 formed, and Zn95–O103 and Zn97–O103 parted"}, {"state": "the leaving gas", "is": "a molecule of H₂O", "lengths_Å": {"H109–O106": 0.96}, "stiff_vibrations_per_cm": [1642, 3809, 3912], "bonded_neighbours_Å": {"O106": "H112 0.96, H109 0.96", "H109": "O106 0.96"}, "bader_charges_e": {"O106": -1.14, "H109": 0.57}, "homo_lumo_gap_eV": {"r²SCAN+rVV10": 7.22, "HSE06-D3(BJ)": 7.97}}]}, "structures": {"about": "Positions in Å of the reacting groups and the atoms that hold them, with the vacuum along +z. The slab is periodic in its plane, so two bonded atoms may be printed a cell apart. The minima and saddles are r²SCAN+rVV10's.", "the path's start": "O80 1.77 6.37 14.74; O82 1.85 3.05 14.91; O83 1.79 9.78 14.95; O84 -3.82 6.46 14.84; O85 -0.90 8.04 14.65; O90 -0.95 4.97 14.83; Zn92 0.94 8.03 15.26; Zn94 0.93 4.70 15.60; Zn97 -2.02 9.50 15.39; Zn98 3.62 6.24 15.52; Zn102 -1.96 6.54 15.38; O103 1.25 7.76 17.30; O105 -0.23 3.15 16.71; O106 2.30 5.39 17.02; H109 1.62 6.82 17.36; H112 2.60 4.84 17.74; C115 -3.41 9.67 18.99; C116 -3.26 8.24 18.51; S117 -1.87 8.07 17.33; H118 -4.23 9.75 19.71; H119 -2.49 10.02 19.48; H120 -3.63 10.34 18.15; H121 -3.06 7.56 19.34; H122 -4.18 7.90 18.02; H123 0.38 7.77 17.73", "the saddle": "O80 1.86 6.38 14.79; O82 1.80 3.10 14.94; O83 1.77 9.77 14.95; O84 -3.85 6.46 14.88; O85 -0.89 8.01 14.67; O90 -0.99 4.93 14.85; Zn92 0.93 8.01 15.41; Zn94 0.88 4.77 15.52; Zn97 -2.01 9.48 15.42; Zn98 3.73 6.33 15.31; Zn102 -1.97 6.53 15.43; O103 1.27 7.70 17.32; O105 -0.42 2.93 16.83; O106 1.44 5.29 17.35; H109 1.33 6.46 17.42; H112 0.88 4.83 17.98; C115 -3.54 9.63 18.95; C116 -3.36 8.21 18.46; S117 -1.91 8.07 17.35; H118 -4.39 9.70 19.65; H119 -2.65 9.98 19.48; H120 -3.73 10.31 18.12; H121 -3.18 7.53 19.29; H122 -4.25 7.86 17.94; H123 0.50 7.98 17.83", "the path's end": "O80 1.87 6.38 14.79; O82 1.80 3.10 14.94; O83 1.77 9.77 14.95; O84 -3.85 6.46 14.88; O85 -0.88 8.01 14.67; O90 -1.00 4.93 14.85; Zn92 0.92 8.01 15.45; Zn94 0.89 4.78 15.44; Zn97 -2.00 9.48 15.43; Zn98 3.73 6.34 15.30; Zn102 -1.97 6.54 15.44; O103 1.30 7.68 17.32; O105 -0.44 2.91 16.86; O106 1.33 5.21 17.35; H109 1.27 6.28 17.44; H112 0.66 4.76 17.87; C115 -3.54 9.64 18.95; C116 -3.37 8.21 18.45; S117 -1.91 8.06 17.36; H118 -4.38 9.71 19.64; H119 -2.64 9.97 19.48; H120 -3.72 10.32 18.12; H121 -3.20 7.53 19.28; H122 -4.26 7.87 17.92; H123 0.59 8.02 17.87"}, "notes_on_the_results": {"doubts": ["The old group bridged, but at the path's end S117 has no bond to Zn92 and Zn94. ", "At the path's start S117–H123 parted already. No saddle was located for that, and one may lie higher.", "The barrier counts from the path's start, in which a bond has already changed, and which lies 1.16 eV below the whole adsorbed gas."]}, "run_times": ["search for the step's paths with the learned potential PET-MAD and D3(BJ) (123 atoms): 3,942 s on 16 vCPUs (AMD EPYC).", "first guesses at the step's saddles with the learned potential PET-MAD and D3(BJ) (123 atoms): 370 s on 16 vCPUs (AMD EPYC).", "searches for saddles and their ends with a learned potential, and not DFT, 3 runs (123 atoms): 36 to 368 s each on one shared H100.", "turning groups about their bonds, with no energies: 2 s on 4 vCPUs (AMD EPYC).", "relaxations with a learned potential, and not DFT, 2 runs (120 to 123 atoms): 33 to 50 s each on one shared H100.", "checks of the proposed structures with the learned potential PET-MAD and D3(BJ), 2 runs (123 atoms): 24 to 170 s each on 8 vCPUs (AMD EPYC).", "r²SCAN+rVV10 relaxation in our DFT code, with the learned potential PET-MAD choosing the steps, 11 runs (114 to 123 atoms): 40 to 107 s each on 16 vCPUs (AMD EPYC).", "r²SCAN+rVV10 single point in our DFT code, with a search for lower electronic states, 14 runs (114 to 123 atoms): 47 to 125 s each on 16 vCPUs (AMD EPYC, Intel Xeon).", "r²SCAN+rVV10 relaxation of a molecule in our DFT code, with the learned potential PET-MAD choosing the steps, 2 runs (3 to 9 atoms): 17 to 31 s each on 8 vCPUs (AMD EPYC, Intel Xeon).", "r²SCAN+rVV10 single point of a molecule in our DFT code, with a search for lower electronic states, 2 runs (3 to 9 atoms): 19 to 28 s each on 8 vCPUs (AMD EPYC).", "r²SCAN+rVV10 search for saddles and their ends in our DFT code, with the learned potential PET-MAD choosing the steps (123 atoms): 657 s on 16 vCPUs (AMD EPYC).", "search for the lowest product with the learned potential PET-MAD and D3(BJ) (123 atoms): 553 s on 16 vCPUs (AMD EPYC).", "rev-vdW-DF2 single point of a molecule in our DFT code, with a search for lower electronic states, 2 runs (3 to 9 atoms): 19 to 45 s each on 8 vCPUs (AMD EPYC, Intel Xeon).", "RPBE single point of a molecule in our DFT code, with a search for lower electronic states, 2 runs (3 to 9 atoms): 13 to 26 s each on 8 vCPUs (Intel Xeon).", "HSE06-D3(BJ) single point of a molecule in our DFT code, with a search for lower electronic states, 2 runs (3 to 9 atoms): 19 to 27 s each on 8 vCPUs (Intel Xeon).", "ωB97M-V single point of a molecule in our DFT code, with a search for lower electronic states, 2 runs (3 to 9 atoms): 57 to 75 s each on 8 vCPUs (AMD EPYC, Intel Xeon).", "rev-vdW-DF2 single point in our DFT code, with a search for lower electronic states, 2 runs (114 to 123 atoms): 60 to 575 s each on 16 vCPUs (AMD EPYC, Intel Xeon).", "RPBE single point in our DFT code, with a search for lower electronic states, 2 runs (114 to 123 atoms): 37 to 181 s each on 16 vCPUs (AMD EPYC, Intel Xeon).", "HSE06-D3(BJ) single point in our DFT code, with a search for lower electronic states (114 atoms): 17 s on one H200.", "ωB97M-V single point in our DFT code, with a search for lower electronic states (114 atoms): 24 s on one H200.", "rev-vdW-DF2 single points on 4 structures in our DFT code, with a search for lower electronic states (123 atoms): 553 s on 16 vCPUs (Intel Xeon).", "RPBE single points on 4 structures in our DFT code, with a search for lower electronic states (123 atoms): 396 s on 16 vCPUs (Intel Xeon).", "HSE06-D3(BJ) single points on 4 structures in our DFT code, with a search for lower electronic states (123 atoms): 54 s on one H200.", "ωB97M-V single points on 4 structures in our DFT code, with a search for lower electronic states (123 atoms): 88 s on one H200.", "r²SCAN+rVV10 force constants by finite differences in our DFT code, 6 runs (114 to 123 atoms): 786 to 3,201 s each on 16 vCPUs (AMD EPYC, Intel Xeon, Intel Xeon 6975P-C).", "r²SCAN+rVV10 force constants by finite differences in our DFT code, 2 runs (3 to 9 atoms): 59 to 83 s each on 8 vCPUs (AMD EPYC, Intel Xeon).", "HSE06-D3(BJ) single point in our DFT code, with a search for lower electronic states (123 atoms): 20 s on one H100.", "ωB97M-V single point in our DFT code, with a search for lower electronic states (123 atoms): 27 s on one H100."]}